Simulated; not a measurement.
{"formula": "Nb4Co5Sb5", "space_group": "I-4", "property": "band gap", "method": {"name": "HSE06, without phonons or spin–orbit coupling, but for the values that name the coupling", "program": "dft", "known_error": "In our tests on eight compounds of Cr, Fe, Co or Ni without moments, HSE06's gap was always wider than the measured one, by 0.5 to 2.3 eV, about as much as it lay above plain r²SCAN's."}, "notes": ["HSE06's band edges were sought on its k-mesh, at points where the ground state's bands lie at or near their edges, and where its own levels pointed to a narrower gap. So a place that symmetry doesn't fix is usually taken from those bands, and is only rough.", "The change that spin–orbit coupling makes to the gap is from HSE06 made self-consistent with it.", "Coordinates of k are in the reciprocal axes of the conventional cell."], "structure": {"cell": {"a": 9.275, "c": 5.918}, "sites": [["Nb", "8g", 0.0964, 0.199, 0.2553], ["Co", "2a", 0, 0, 0], ["Co", "8g", 0.1075, 0.7132, 0.4776], ["Sb", "2c", 0, 0.5, 0.25], ["Sb", "8g", 0.0913, 0.218, 0.7562]], "relaxed_in": "r²SCAN", "starting_structure": "a calculated one from the Open Quantum Materials Database"}, "values": {"band_gap_eV": 1.48, "gap_type": "indirect", "valence_top_at": "zone-boundary point k = (0.5, 0, 0.5)", "conduction_bottom_at": "zone-boundary point k = (1, 0, 0)", "least_direct_gap_eV": 1.8, "least_direct_gap_at": "near k = (0, 0, 0.67)", "band_gap_with_spin_orbit_eV": 1.48, "least_direct_gap_with_spin_orbit_eV": 1.8}, "ground_state": {"method": "r²SCAN", "program": "dft", "energy_above_hull_meV_per_atom": 0, "band_gap_eV": 1.18, "band_gap_with_spin_orbit_eV": 1.18, "magnetic_order": "none"}, "run_times": {"this_property": ["HSE06 single point with band energies, 2 runs (14 atoms): 35 s (3×3×3 k-mesh, bands at 3 k-points) and 89 s (81 k-points, bands at 4 k-points) on 16 vCPUs (AMD EPYC).", "HSE06+SOC single point with band energies (14 atoms, 3×3×3 k-mesh, bands at 3 k-points): 4.4 min on 32 vCPUs (AMD EPYC).", "Together these used 2.9 vCPU-hours."]}}